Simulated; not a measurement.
{"fragment": "SiClN(C(CH3)(NCH(CH3)2))(CH(CH3)2)", "formula": "SiC8H17N2Cl", "face": "NiSi(010)", "about": "Part of a network of reactions for the thermal atomic layer deposition of NiSi on itself. The slab was cut from the crystal at rev-vdW-DF2's lattice (a = 5.156, b = 3.364, c = 5.600 Å), and is 6.7 Å thick, with its lowest 40% of atoms held and Ni and Si outermost. In rev-vdW-DF2 its surface energy is 16% above that of the lowest face that was tried, (111), at chemical potentials midway between those of the film's equilibria with its two neighbouring solids. In rev-vdW-DF2's tests of this slab with Cl, CO and an adatom, a finer k-mesh than the energies' moved an energy of adsorption by up to 0.01 eV (0.9%), a wider cell (where the site was the same) by 0.05 eV (3.9%), and more held layers by 0.03 eV (2.3%), where the percentages are of those energies' mean size. Large adsorbates in the wide cell also shift the top atoms sideways, by up to 0.5 Å, which those tests don't cover. ", "method": "Plane-wave PAW DFT. rev-vdW-DF2 made the structures and vibrations, from starts that learned potentials proposed, and r²SCAN+rVV10, optB88-vdW and RPBE are single points on those structures. optB88-vdW is close kin to rev-vdW-DF2, so their agreement shows little, and RPBE has no dispersion, so it binds large fragments too weakly. A star marks what is adsorbed. Each fragment is alone in its cell on a clean face, where a film that grows is crowded and rough. Energies are electronic, with no zero-point energy unless they say so. The slab is Ni60Si60, with its lowest 48 atoms held, in a cell of 1.73 nm² by 25 Å, with a dipole correction. Its k-mesh is 2×2 shifted for structures and 3×3 shifted for energies, which are extrapolated from a Gaussian smearing of 0.2 eV. Each energy had a search for lower electronic states. rev-vdW-DF2's also tested for a magnet, and the other methods have spin only where it found one. Free molecules and solids were relaxed in rev-vdW-DF2 too, in cells and meshes of their own, and each method has one cutoff for them and the slab. Atoms count as bonded within 1.22 times the sum of their covalent radii plus 0.1 Å, and hollows of different stacking aren't told apart. Wavenumbers are with the slab held still, so by the reduced mass the stretch of a bond to one of its atoms is too low, by up to about half where that atom is much the lighter.", "search": "The learned potential PET-MAD relaxed 112 starts, which were made by docking it at random sites. It then tried 96 changes to the lowest. Another learned potential relaxed 144 more starts. DFT relaxed 4 of the proposed structures.", "known_errors": ["Against 9 binding energies of H, O and small molecules on Ru, Rh and Ir, derived from measurements, the mean absolute error was 0.33 eV (29% of the mean size) in rev-vdW-DF2, 0.49 (43%) in r²SCAN+rVV10, 0.33 (29%) in optB88-vdW and 0.29 (25%) in RPBE. In rev-vdW-DF2, all of them were too strong. RPBE's error is mostly that of NH₃ and two alkanes, which it binds too weakly or not at all. In rev-vdW-DF2, 7 differences between them of over 0.2 eV (0.61 on average) were 25% off, and 100% had the right sign. So rev-vdW-DF2 missed our pass mark (0.2 eV and 25%, with differences under 50% off and 85% right in sign). Trends between faces are barely tested. No measured case had a halogen, a precursor or a large ligand, or was on Mo or a compound.", "A random 75 early fragments were searched again, about three times as hard and from another seed. In rev-vdW-DF2 that found a state over 0.1 eV lower (3% of a mean formation energy) in 6 of them, by at most 0.8 eV. The larger ones among them had had about 50 to 65 starts on PET-MAD, where later ones have 112."], "first_starts_that_became_something_else_on_PET-MAD": {"[CH3][CH]([CH3])[N]1[C]2([CH3])[N]([CH]([CH3])[CH3])[Si]12[Cl]*": 17, "SiN(C(CH3)(NCH(CH3)2))(CH(CH3)2)* + Cl*": 7, "iPr-amd* + SiCl*": 5, "cyclo[C(CH3)N(CH(CH3)2)SiClN(CH(CH3)2)]*": 2, "others": 5}, "formation_energy_eV": {"reaction": "8 CH4(g) + 2 NH3(g) + SiH4(g) + HCl(g) → SiClN(C(CH3)(NCH(CH3)2))(CH(CH3)2)* + 13 H2(g)", "rev-vdW-DF2": 3.37, "r²SCAN+rVV10": 3.91, "optB88-vdW": 3.2, "RPBE": 7.43, "range": "4.23 eV, 94% of their mean size (0.71 eV without RPBE)", "signs": "agree"}, "in_rev-vdW-DF2": {"bonded": "C to 1 Si; N to 1 Si; Si to 1 Ni and 2 Si", "bonds_to_the_slab_Å": {"C5–Si(s)": [1.99], "N6–Si(s)": [1.77], "Si18–Ni(s)": [2.33], "Si18–Si(s)": [2.36, 2.63]}, "own_bonds_Å": {"C1–C5": 1.54, "C5–N6": 1.49, "N6–C7": 1.49, "C7–C9": 1.53, "C7–C13": 1.53, "C5–N17": 1.48, "N17–Si18": 1.76, "Si18–Cl19": 2.13, "N17–C20": 1.49, "C20–C22": 1.53, "C20–C26": 1.53}, "bader_charge_e": -1.21, "bader_charges_e": {"C1": 0.01, "C5": 0.06, "N6": -1.34, "C7": 0.33, "C9": 0.01, "C13": 0.0, "N17": -1.38, "Si18": 1.48, "Cl19": -0.74, "C20": 0.34, "C22": 0.02, "C26": 0.03}, "work_function_eV": {"clean": 5.02, "with_it": 4.48}, "d_band_centre_of_the_bonded_atoms_when_clean_eV": -1.77, "largest_move_of_a_slab_atom_Å": 0.39, "poses_and_their_eV_above_it_on_the_structures_mesh": [["C to 1 Si; N to 1 Si; Si to 1 Ni and 2 Si", 0.0], ["N to 1 Si; Si to 2 Si", 0.04], ["C to 1 Ni; N to 1 Si; N to 1 Ni; Si to 1 Ni and 2 Si", 0.11]], "structure_Å": "C1 0.00 0.00 2.79; H2 0.05 -1.10 2.88; H3 -0.06 0.42 3.81; H4 0.94 0.34 2.33; C5 -1.20 0.38 1.92; N6 -1.29 1.86 1.72; C7 -1.11 2.75 2.91; H8 -1.36 2.14 3.79; C9 0.34 3.25 3.06; H10 1.07 2.43 3.09; H11 0.44 3.84 3.98; H12 0.60 3.91 2.21; C13 -2.04 3.96 2.89; H14 -2.03 4.45 3.88; H15 -1.69 4.72 2.16; H16 -3.07 3.70 2.63; N17 -2.46 -0.29 2.34; Si18 -2.88 -1.77 1.49; Cl19 -3.32 -3.25 2.95; C20 -3.26 -0.03 3.57; H21 -4.02 -0.83 3.54; C22 -4.07 1.27 3.57; H23 -4.91 1.17 4.27; H24 -4.49 1.48 2.57; H25 -3.48 2.14 3.89; C26 -2.51 -0.23 4.89; H27 -1.81 0.60 5.10; H28 -3.23 -0.26 5.72; H29 -1.95 -1.17 4.89; Si(s) -0.97 -0.53 0.17; Si(s) -1.23 2.54 0.09; Si(s) -4.70 -1.19 0.09; Ni(s) -1.37 -2.76 0.01"}, "run_times": ["a search for a fragment's poses with the learned potential PET-MAD (149 atoms): 1,861 s on 16 vCPUs (Intel Xeon).", "relaxations with a learned potential, and not DFT (149 atoms): 46 s on one shared H100.", "rev-vdW-DF2 relaxation of a slab, 5 runs (120 to 149 atoms): 128 to 1,113 s each on 16 vCPUs (AMD EPYC, Intel Xeon).", "rev-vdW-DF2 single point on a slab, with a search for lower electronic states, 4 runs (120 to 149 atoms): 95 to 1,809 s each on 16 vCPUs (AMD EPYC, Intel Xeon).", "r²SCAN+rVV10 single point on a slab, with a search for lower electronic states, 2 runs (120 to 149 atoms): 397 to 472 s each on 16 vCPUs (AMD EPYC, Intel Xeon).", "optB88-vdW single point on a slab, with a search for lower electronic states, 2 runs (120 to 149 atoms): 124 to 217 s each on 16 vCPUs (AMD EPYC, Intel Xeon).", "RPBE single point on a slab, with a search for lower electronic states, 2 runs (120 to 149 atoms): 119 to 133 s each on 16 vCPUs (Intel Xeon).", "rev-vdW-DF2 force constants of an adsorbate by finite differences in the DFT code, 5 runs (149 atoms): 1,032 to 3,524 s each on 16 vCPUs (AMD EPYC, Intel Xeon)."]}